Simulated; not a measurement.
{"formula": "MgIn3Bi2", "space_group": "I4_1/amd", "property": "orbital make-up of the electronic states", "method": {"name": "r²SCAN+rVV10, with Löwdin's projections of the states", "program": "our DFT code", "known_error": "In our tests on 61 crystals, our DFT code and VASP agreed within 0.05 eV on a centre and 1 point on a share nine times in ten, but another choice of orbitals often changes a share by 10 to 60% of itself, and typically moves a centre by 0.1 eV, or by 0.3 for an early metal's d and 0.7 for a metal's p."}, "notes": ["Our DFT code projects the states on free atoms' orbitals, made orthogonal by Löwdin's method, and our own script averages over energy, so counts and shares are approximate.", "A shell's centre is the mean energy of the middle 80% of its filled states, over all its element's atoms, and its marks are the means around their 10% and 90% points. Its count includes its share of the bonds, so a formally empty shell has one too.", "Energies are from the Fermi level, and states are counted down to −17 eV. A shell may have gaps between its marks, so its centre is a mean and needn't be a level. Weight in a distant band can pull a mark far out, and the centre too.", "Densities of states are of both spins, and are converged to about 5%, except beside narrow peaks and in dips. Those at the Fermi level are averaged over about 0.1 eV, so beside a steep edge they take in its tail.", "The rest of the states lies in shells that aren't named, such as most elements' outer s, or in no orbital, as between the atoms. Most metals' empty p shells aren't projected on, so their neighbours' counts and shares take in part of that weight.", "These states are calculated without spin–orbit coupling, which would split Bi 6p and In 5p."], "values": {"filled_shells": {"In 5s": {"electrons_per_atom": 1.5, "centre_eV": -4.8, "lower_mark_eV": -7.7, "upper_mark_eV": -1.1}, "In 5p": {"electrons_per_atom": 1.8, "centre_eV": null, "lower_mark_eV": null, "upper_mark_eV": -0.8}, "Bi 6s": {"electrons_per_atom": 1.8, "centre_eV": -10.88, "lower_mark_eV": -12.0, "upper_mark_eV": -4.7}, "Bi 6p": {"electrons_per_atom": 3.4, "centre_eV": -2.9, "lower_mark_eV": -6.3, "upper_mark_eV": -0.9}}, "states_at_the_fermi_level_per_eV_per_atom": 0.41, "mean_states_per_eV_per_atom_in_ranges_from_the_fermi_level": {"−1.5 to 0 eV": 0.39, "−0.3 to 0 eV": 0.33, "0 to 0.3 eV": 0.46, "0 to 1.5 eV": 0.45}, "shares_at_the_fermi_level_percent": {"In 5p": 42, "Bi 6p": 25, "In 5s": 20, "Bi 6s": 4, "the rest": 10}, "states_at_the_fermi_level_per_eV_per_atom_of_its_element": {"In 5s": 0.16, "In 5p": 0.35, "Bi 6s": 0.049, "Bi 6p": 0.3}}, "structure": {"origin_choice": 2, "cell": {"a": 4.728, "c": 30.164}, "sites": [["Mg", "4a", 0, 0.75, 0.125], ["In", "4b", 0, 0.25, 0.375], ["In", "8e", 0, 0.25, 0.2152], ["Bi", "8e", 0, 0.25, 0.059]], "relaxed_in": "r²SCAN+rVV10", "starting_structure": "a calculated one from the Alexandria database"}, "ground_state": {"method": "r²SCAN+rVV10", "program": "our DFT code", "energy_above_hull_meV_per_atom": 69, "magnetic_order": "none"}, "notes_on_the_results": {"notes": ["Part of In 5p lies far down, among the s bands, which pull its lower mark down to −10.5 eV, and can pull its centre too, which comes out at −3.78 eV, so neither is given as a value.", "Within 1.5 eV of the Fermi level the density of states, per eV and atom and averaged over about 0.1 eV, is highest (0.52) at +0.85 eV. Within 1.5 eV of the Fermi level it is lowest (0.25) at −0.30 eV."]}, "run_times": {"this_property": ["Our DFT code, r²SCAN+rVV10 single point with density of states (12 atoms, 8×8×8 k-mesh, 14×14×14 k-mesh for the density of states): 50 s on 16 vCPUs (AMD EPYC)."]}}